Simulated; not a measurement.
{"formula": "Li7AuN2", "space_group": "Cmmm", "property": "band gap", "method": {"name": "HSE06, without phonons or spin–orbit coupling, but for the values that name the coupling", "program": "dft", "known_error": "In our tests on 27 semiconductors to which it gave under 1 eV, HSE06 missed the measured gap by 0.2 eV on average."}, "notes": ["The change that spin–orbit coupling makes to the gap is from HSE06 made self-consistent with it.", "In our tests on 16 gaps under 4 eV, HSE06 with the coupling was 0.2 eV narrower than measured on average, and it can be 1 eV narrower in an ionic crystal.", "Coordinates of k are in the reciprocal axes of the conventional cell.", "The remaining notes are on the crystal's structure and ground state.", "The ground state's two gaps alone don't show whether spin–orbit coupling has inverted the bands."], "caution": "Some of these results are doubtful; see the notes after them.", "values": {"band_gap_eV": 0.32, "gap_type": "direct", "valence_top_at": "zone-boundary point k = (0, 0, 0.5)", "conduction_bottom_at": "zone-boundary point k = (0, 0, 0.5)", "least_direct_gap_eV": 0.32, "band_gap_with_spin_orbit_eV": 0.23, "least_direct_gap_with_spin_orbit_eV": 0.23}, "structure": {"cell": {"a": 6.382, "b": 10.412, "c": 3.836}, "sites": [["Li", "2a", 0, 0, 0], ["Li", "4j", 0, 0.1914, 0.5], ["Li", "8p", 0.1908, 0.3449, 0], ["Au", "2c", 0.5, 0, 0.5], ["N", "4i", 0, 0.188, 0]], "relaxed_in": "r²SCAN", "starting_structure": "a calculated one from the Alexandria database"}, "ground_state": {"method": "r²SCAN", "program": "dft", "energy_above_hull_meV_per_atom": 15, "band_gap_eV": 0.26, "band_gap_with_spin_orbit_eV": 0.17, "magnetic_order": "none"}, "notes_on_the_results": {"notes": ["In so narrow a gap the coupling may have inverted the bands, which this calculation doesn't check."]}, "run_times": {"this_property": ["HSE06 single point with band energies, 3 runs (10 atoms, 147 k-points, bands at 5 k-points): 17 to 23 s each on 16 vCPUs (Intel Xeon), summing to 59 s.", "HSE06+SOC single point with band energies, 3 runs (10 atoms, 147 k-points): from 1.7 min to 2.5 min (both of those: bands at 5 k-points) on 16 vCPUs (Intel Xeon), summing to 6.0 min.", "Together these used 1.9 vCPU-hours."]}}